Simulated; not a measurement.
{"formula": "C13H12F3IN2", "space_group": "P-1", "property": "electric field gradients and quadrupole couplings", "method": {"name": "r²SCAN+rVV10", "program": "dft", "known_error": "In our tests on 74 crystals, 83 quadrupole couplings of various elements lay typically 10% from the measured ones, and within 25% four times in five, though small ones can be far off."}, "notes": ["The gradients are for atoms at rest. Vzz is the tensor's principal value of largest size. A coupling is the size of eQVzz/h, for the isotope's tabulated quadrupole moment Q (Stone, IAEA, INDC(NDS)-0833, 2021). A site's number counts its element's sites in the structure's order.", "Spin–orbit coupling is left out, which can move the gradients at and beside I. In our tests it moved some heavy elements' by next to nothing, and Bi's in Bi₂Se₃ by over half.", "Our tests had no ²H, and no ¹⁴N in a molecule. Where water or a CH₃, NH₃ or NH₄ group turns, a measured coupling is an average, and can be far smaller.", "The remaining notes are on the crystal's structure and ground state.", "In a crystal of molecules, the gap in r²SCAN+rVV10 was typically 35 to 45% narrower than by G₀W₀ in our tests."], "caution": "Some of these results are doubtful; see the notes after them.", "structure": {"cell": {"a": 7.228, "b": 9.194, "c": 10.394, "alpha": 73.44, "beta": 83.01, "gamma": 79.34}, "sites": [["C", "2i", -0.0034, 0.3697, 0.1903], ["C", "2i", 0.0215, 0.6861, 0.381], ["C", "2i", 0.0445, 0.1997, 0.8892], ["C", "2i", 0.0412, 0.0967, 0.2865], ["C", "2i", 0.0825, 0.7616, 0.7345], ["C", "2i", 0.1405, 0.763, 0.1482], ["C", "2i", 0.1709, 0.7072, 0.284], ["C", "2i", 0.1613, 0.2769, 0.6588], ["C", "2i", 0.1839, 0.3528, 0.1435], ["C", "2i", 0.1962, 0.219, 0.7931], ["C", "2i", 0.2269, 0.0938, 0.2356], ["C", "2i", 0.3403, 0.8903, 0.6112], ["C", "2i", 0.3868, 0.6047, 0.7075], ["H", "2i", -0.0074, -0.0099, 0.3412], ["H", "2i", 0.0712, 0.1547, 0.9948], ["H", "2i", 0.0863, 0.5166, 0.8309], ["H", "2i", 0.2449, 0.4533, 0.0848], ["H", "2i", 0.261, 0.9528, 0.5232], ["H", "2i", 0.3224, 0.9849, 0.2518], ["H", "2i", 0.3403, 0.1908, 0.822], ["H", "2i", 0.3418, 0.5312, 0.6549], ["H", "2i", 0.3369, 0.9677, 0.6748], ["H", "2i", 0.3892, 0.5448, 0.8147], ["H", "2i", 0.4861, 0.858, 0.5768], ["H", "2i", 0.4703, 0.3769, 0.3305], ["N", "2i", 0.2647, 0.7524, 0.6855], ["N", "2i", 0.3014, 0.2183, 0.1648], ["I", "2i", 0.3755, 0.7832, 0.0051], ["F", "2i", 0.0537, 0.6323, 0.511], ["F", "2i", 0.3034, 0.2979, 0.5628], ["F", "2i", 0.3451, 0.674, 0.3272]], "relaxed_in": "r²SCAN+rVV10", "starting_structure": "a measured one from the Crystallography Open Database"}, "values": {"sites": {"C1": {"Vzz_1e21_V_per_m2": 1.77, "asymmetry": 0.44}, "C2": {"Vzz_1e21_V_per_m2": 4.25, "asymmetry": 0.52}, "C3": {"Vzz_1e21_V_per_m2": 2.56, "asymmetry": 0.24}, "C4": {"Vzz_1e21_V_per_m2": 1.62, "asymmetry": 0.42}, "C5": {"Vzz_1e21_V_per_m2": 2.75, "asymmetry": 1.0}, "C6": {"Vzz_1e21_V_per_m2": -1.86, "asymmetry": 0.16}, "C7": {"Vzz_1e21_V_per_m2": 4.01, "asymmetry": 0.71}, "C8": {"Vzz_1e21_V_per_m2": 4.17, "asymmetry": 0.79}, "C9": {"Vzz_1e21_V_per_m2": 2.97, "asymmetry": 0.62}, "C10": {"Vzz_1e21_V_per_m2": 2.17, "asymmetry": 0.31}, "C11": {"Vzz_1e21_V_per_m2": 2.85, "asymmetry": 0.56}, "C12": {"Vzz_1e21_V_per_m2": 2.95, "asymmetry": 0.17}, "C13": {"Vzz_1e21_V_per_m2": 3.13, "asymmetry": 0.12}, "H1": {"Vzz_1e21_V_per_m2": 2.95, "asymmetry": 0.1, "isotope": "2H", "quadrupole_coupling_size_MHz": 0.204, "highest_NQR_line_MHz": 0.158}, "H2": {"Vzz_1e21_V_per_m2": 2.84, "asymmetry": 0.07, "isotope": "2H", "quadrupole_coupling_size_MHz": 0.196, "highest_NQR_line_MHz": 0.151}, "H3": {"Vzz_1e21_V_per_m2": 2.91, "asymmetry": 0.09, "isotope": "2H", "quadrupole_coupling_size_MHz": 0.201, "highest_NQR_line_MHz": 0.155}, "H4": {"Vzz_1e21_V_per_m2": 2.77, "asymmetry": 0.07, "isotope": "2H", "quadrupole_coupling_size_MHz": 0.192, "highest_NQR_line_MHz": 0.147}, "H5": {"Vzz_1e21_V_per_m2": 2.67, "asymmetry": 0.06, "isotope": "2H", "quadrupole_coupling_size_MHz": 0.185, "highest_NQR_line_MHz": 0.142}, "H6": {"Vzz_1e21_V_per_m2": 2.81, "asymmetry": 0.08, "isotope": "2H", "quadrupole_coupling_size_MHz": 0.194, "highest_NQR_line_MHz": 0.149}, "H7": {"Vzz_1e21_V_per_m2": 2.83, "asymmetry": 0.07, "isotope": "2H", "quadrupole_coupling_size_MHz": 0.196, "highest_NQR_line_MHz": 0.15}, "H8": {"Vzz_1e21_V_per_m2": 2.72, "asymmetry": 0.06, "isotope": "2H", "quadrupole_coupling_size_MHz": 0.188, "highest_NQR_line_MHz": 0.144}, "H9": {"Vzz_1e21_V_per_m2": 2.68, "asymmetry": 0.06, "isotope": "2H", "quadrupole_coupling_size_MHz": 0.186, "highest_NQR_line_MHz": 0.142}, "H10": {"Vzz_1e21_V_per_m2": 2.69, "asymmetry": 0.06, "isotope": "2H", "quadrupole_coupling_size_MHz": 0.186, "highest_NQR_line_MHz": 0.142}, "H11": {"Vzz_1e21_V_per_m2": 2.81, "asymmetry": 0.09, "isotope": "2H", "quadrupole_coupling_size_MHz": 0.194, "highest_NQR_line_MHz": 0.15}, "H12": {"Vzz_1e21_V_per_m2": 2.82, "asymmetry": 0.09, "isotope": "2H", "quadrupole_coupling_size_MHz": 0.195, "highest_NQR_line_MHz": 0.151}, "N1": {"Vzz_1e21_V_per_m2": -10.3, "asymmetry": 0.05, "isotope": "14N", "quadrupole_coupling_size_MHz": 5.09, "highest_NQR_line_MHz": 3.88}, "N2": {"Vzz_1e21_V_per_m2": -7.1, "asymmetry": 0.05, "isotope": "14N", "quadrupole_coupling_size_MHz": 3.51, "highest_NQR_line_MHz": 2.68}, "I": {"Vzz_1e21_V_per_m2": 124, "asymmetry": 0.1, "Vzz_axis": "towards a neighbouring C", "isotope": "127I", "quadrupole_coupling_size_MHz": 2069, "highest_NQR_line_MHz": 620}, "F1": {"Vzz_1e21_V_per_m2": 28.7, "asymmetry": 0.14}, "F2": {"Vzz_1e21_V_per_m2": 28.1, "asymmetry": 0.16}, "F3": {"Vzz_1e21_V_per_m2": 28.0, "asymmetry": 0.16}}}, "ground_state": {"method": "r²SCAN+rVV10", "program": "dft", "energy_above_hull_meV_per_atom": 329, "magnetic_order": "none"}, "notes_on_the_results": {"notes": ["By Löwdin's projections, I's p orbital along the axis of Vzz holds 1.01 electrons, and the two across it 1.93 each on average. These counts move charge from anions to cations, so they compare only between sites with like neighbours, and to about 0.03 electron. In our tests such counts followed large changes of a gradient, but not always those of about 10%.", "Where the asymmetry is near 1, Vzz's sign and axis say little."]}, "run_times": {"this_property": ["r²SCAN+rVV10 single point with electric field gradients (62 atoms, 64 k-points): 26 s on 16 vCPUs (AMD EPYC).", "r²SCAN+rVV10 single point (62 atoms, 64 k-points): 48 s on 16 vCPUs (AMD EPYC).", "Together these used 20 vCPU-minutes."]}}